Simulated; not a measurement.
{"formula": "SrAgSb", "space_group": "P6_3/mmc", "property": "relaxed structure and formation energy", "method": {"name": "r²SCAN+rVV10", "program": "dft"}, "notes": ["The hull is built from a list of measured and predicted phases of these elements, in the same method. Most of those were relaxed by a learned potential and then loosely by DFT, which in a few left the potential's cell as it was.", "In our tests the cohesive energies of 22 transition metals missed by 0.4 eV per atom on average, and a compound carries its elements' errors in proportion.", "The formation energy is relative to fcc Sr (ferromagnetic in r²SCAN+rVV10, unlike the real metal; the moments lower that metal by about 8 meV per Sr atom), fcc Ag and rhombohedral Sb.", "With spin–orbit coupling a gap in r²SCAN+rVV10 is usually too narrow, so it needn't be nearer the real one than the gap without."], "caution": "Some of these results are doubtful; see the notes after them.", "values": {"formation_energy_eV_per_atom": -0.87, "energy_above_hull_meV_per_atom": 0, "cohesive_energy_eV_per_atom": 3.51, "band_gap_eV": 0.2, "gap_is_direct": false, "least_direct_gap_eV": 0.69, "density_g_per_cm3": 6.27, "volume_Å3_per_atom": 28.01, "magnetic_order": "none", "formation_energy_with_spin_orbit_eV_per_atom": -0.87, "band_gap_with_spin_orbit_eV": 0.0, "states_at_fermi_level_with_spin_orbit_per_eV_per_atom": 0.004, "dimensions_of_bonding": 3, "is_polar": false, "nearest_neighbours_Å": {"Ag–Sb": 2.75, "Sr–Ag": 3.48}, "neighbours": {"Sr": "6 Ag at 3.48 Å and 6 Sb at 3.48 Å", "Ag": "3 Sb at 2.75 Å and 6 Sr at 3.48 Å", "Sb": "3 Ag at 2.75 Å and 6 Sr at 3.48 Å"}, "lowest_mixture_of_other_formulas": [{"formula": "SrSb", "space_group": "P-62m", "share_of_atoms": 0.667, "formation_energy_eV_per_atom": -1.161, "structure_is_by_analogy": true}, {"formula": "Ag", "share_of_atoms": 0.333}], "energy_above_that_mixture_meV_per_atom": -96}, "measured": ["Measured: volume 27.93 Å³/atom (diffraction)."], "structure": {"cell": {"a": 4.762, "c": 8.557}, "sites": [["Sr", "2a", 0, 0, 0], ["Ag", "2c", "1/3", "2/3", 0.25], ["Sb", "2d", "1/3", "2/3", 0.75]], "relaxed_in": "r²SCAN+rVV10", "before_relaxation": {"source": "a calculated one from the Open Quantum Materials Database", "space_group": "Pnma", "cell": {"a": 8.098, "b": 4.839, "c": 8.427}, "sites": [["Sr", "4c", 0.0034, 0.25, 0.2087], ["Ag", "4c", 0.18, 0.25, 0.579], ["Sb", "4c", 0.2787, 0.25, 0.905]]}}, "notes_on_the_results": {"notes": ["DFT reaches this structure both by itself and after a learned potential has taken the relaxation's first steps. No distortion of lower symmetry was looked for, except any that an order of spins or orbitals brings, so the crystal may be unstable against one.", "The values with spin–orbit coupling rest on a further run, with no atom moved. All the others leave it out. The states at the Fermi level that it has with the coupling are averaged over about 0.1 eV, and the mesh of k-points doesn't resolve so few.", "With a gap as narrow as this crystal's, r²SCAN+rVV10 can put the wrong valley lowest, as it does in Ge.", "The crystal's relaxation began in space group Pnma with 12 atoms in the primitive cell, and ended within 0.03 Å of the higher symmetry of space group P6_3/mmc.", "Learned potentials relaxed some other structures of this formula and put them higher, and DFT didn't calculate them, so one may still be lower.", "No moments survive from a start with parallel spins.", "The band gap is indirect, from Γ to M. The least direct gap lies at Γ.", "With spin–orbit coupling any gap is at most 0.04 eV.", "In r²SCAN+rVV10, a gap as narrow as this crystal's is often half the real one, or less."], "on_the_method": {"known_error": "On compounds with a large volume per atom in our tests, it missed measured formation enthalpies by 0.06 eV per atom and volumes by 1.7% on average. Its competing phases and elements may have used any of our builds. Put on one zero, their energies agreed within 0.13 meV per atom in nine of ten, but about one magnetic run in fifty ended in another state."}}, "run_times": {"relaxation_and_ground_state": ["The learned potential PET-MAD, first guess at the structure, which DFT may not use (12 atoms): 11 s on 4 vCPUs (Intel Xeon).", "r²SCAN+rVV10 single point, 12 runs: from 5 s (6 atoms, 81 k-points, light settings) to 25 s (12 atoms, 45 k-points, spin-polarised) on 4 vCPUs (AMD EPYC), summing to 2.6 min.", "r²SCAN+rVV10 relaxation, 3 runs (12 atoms): from 9 s (128 k-points, 2 steps) to 13 s (45 k-points, 6 steps) on 16 vCPUs (AMD EPYC), summing to 34 s.", "r²SCAN+rVV10 relaxation (6 atoms, 144 k-points, 2 steps): 9 s on 4 vCPUs (AMD EPYC).", "r²SCAN+rVV10 single point with band energies, 2 runs (6 atoms, 196 k-points): 9 s (bands at 18 k-points) and 14 s (bands at 88 k-points) on 4 vCPUs (AMD EPYC).", "r²SCAN+rVV10+SOC single point with band energies (6 atoms, 81 k-points, bands at 9 k-points): 14 s on 4 vCPUs (AMD EPYC).", "r²SCAN+rVV10+SOC single point with density of states (6 atoms, 144 k-points, 1,152-point k-mesh for the density of states): 37 s on 16 vCPUs (AMD EPYC).", "Together these used 33 vCPU-minutes."]}}